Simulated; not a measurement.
{"property": "capture of carriers at a defect's level", "host": "α-quartz SiO₂", "formula": "SiO2", "space_group": "P3_221", "defect": "Al on a site of Si next to an interstitial Li", "symbol": "Al_Si–Li_i", "level": "(+1/0)", "series": ["Capture at the levels of Al_Si–Li_i in α-quartz SiO₂", "Capture at the (+1/0) level of Al_Si in α-quartz SiO₂, alone and with a neighbouring defect", "Capture at the (+1/0) level of Li_i in α-quartz SiO₂, alone and with a neighbouring defect"], "method": "Every value is calculated by DFT, and not measured, in our plane-wave PAW DFT code. Each is under its method's name: the screened hybrid HSE06; DD-r²SCAN, which is r²SCAN with a share of 1/ε∞ = 0.417 of unscreened exact exchange; the middle-range hybrid HISS; or plain r²SCAN, whose gap is too narrow. The cell has 144 sites, on r²SCAN's lattice, with one mean-value k-point and smooth cutoffs centred on 510 eV (HSE06 and HISS) and 540 eV (DD-r²SCAN and r²SCAN). Each charge's start came from a search of many sites, shapes and spins in r²SCAN and HSE06, on an earlier build. HSE06 relaxed those starts. To find two states that a downhill path joins, one charge's structure is then given the other charge and relaxed. Each method relaxed both states at those spins, and followed each along the line through the minima, with closed shells kept unpolarised. Lower electronic states were searched for at both minima's structures, and not at the other points. The points take a looser SCF tolerance than the default, which moved a test's energy by under 0.2 meV. Where the carrier leaves its orbital on the defect, the difference of the two curves is extended as a straight line. Levels have Kumagai and Oba's correction (Phys. Rev. B 89, 195205), and count from that method's own band edges. The ions beyond the cell are added, as a second vibration that a point charge displaces, to the relaxation energies, Huang–Rhys factors, light, barriers and cross-sections. Cross-sections follow Alkauskas, Yan and Van de Walle (Phys. Rev. B 90, 075202), on each method's anharmonic curves. All take HSE06's electron–phonon coupling with the bands within 26 meV of the edge, uncorrected for the cell's charge, and a point charge's Sommerfeld factor at HSE06's harmonic mean mass. That analysis is by our own code. There is no spin–orbit coupling, dispersion term, vibrational entropy or narrowing of the gap by vibrations.", "lab_check": {"result": "This kind missed most of the marks that were set before it was compared with measurements. Only its levels passed. The figures are HSE06's, mostly for Si, Ge and GaN, and no gate oxide or silicon nitride was checked.", "levels": "Passed in HSE06 and DD-r²SCAN, and missed in the other two. 55 of 57 were found, and missed by 0.13 eV on average (10% of the gap), and by up to 0.67. DD-r²SCAN's missed by 0.13, HISS's by 0.18 and r²SCAN's by 0.28. Differences within a host missed by 0.14 eV, which is 90% of their mean size, though those over 0.2 eV had the right sign in 93% of pairs. The only three in oxides (Ga₂O₃ and ZnO) were all about 0.4 eV too shallow (34 to 71% of their depth). HSE06's gaps of GaN and AlN are 8% too narrow, and the other hybrids' 5 to 16% too wide. Oxides' gaps may be further off.", "relaxation_energies": "Missed. 20 were too large by 0.17 eV on average (53% of the measured mean), as an offset and not a factor, and the other hybrids' were larger still. In GaN about 0.07 eV of that comes from how the measured ones are defined. Changes within a host were good to 28%, and those over 0.1 eV had the right sign in 96% of pairs. Ten phonon energies were 37% too low, largely as they leave out the ions beyond the cell.", "light": "Missed. All 16 energies were too low, by 0.45 eV on average (17%; DD-r²SCAN's missed by 12% and HISS's by 11%) and by up to 1.3 in ZnO, though changes over 0.2 eV within a host all had the right sign. Ten widths in GaN were within 11% on average, but their order was unreliable.", "cross_sections": "Missed badly. 30 of 44 got a value. The 16 that release under three times their relaxation energy were off by a median factor of 10, and by up to 10⁵. The other 14 were off by a median factor of about 6,000, and by up to 10¹⁰ or more, nearly all too low, as were all 7 at attractive centres.", "barriers": "Missed. The cross-sections' own had a value for only 11, which missed by 0.02 eV on average, or as much as their size. Of the 16 classical barriers on the curves, 8 were under 0.1 eV, and the rest were 0.12 to 2.3 eV. So a high barrier or a small cross-section here doesn't show that the real capture is slow."}, "known_error": "A random sample, of 69 levels of 25 defects, was repeated in HSE06 in a cell about twice as large, at one k-point. In gaps over 2 eV the levels moved by 0.3% of the gap on average, the relaxation energies by 1.5% of their mean and the barriers by 5% of theirs. In narrower gaps those were 1.3%, 7% and 27%, the last mostly in a few cases. Cross-sections typically moved under twofold, but at worst by over 10⁵ (in Ge). By the later, fuller set of those repeats, about one in nine distances between the minima, and one in seven Huang–Rhys factors, moved by 10% or more. Searching 26 crossings in all coordinates changed their barriers by about 20% of their mean, and lowered 5 by over 0.1 eV. In a small cell, VASP's HSE06 repeated 172 sums of the two relaxation energies to 0.3% of their mean in the wider gaps, and to 0.5% in the narrower. In one more it ended in another electronic state, and was 55% higher. A barrier that rests on an extended curve is rough. Searching 61 defects again, with three times the random moves, found a lower state at 7 of their 183 stable charges (4%).", "definitions": "Q is the mass-weighted distance along the straight line from the higher charge's minimum (x = 0) to the lower's (x = 1). A charge's relaxation energy is its energy at the other's structure above its own minimum. Its phonon energy is from the cell's curvature along Q about that minimum, and its Huang–Rhys factor counts the phonons in its relaxation. A barrier on the curves is the least classical energy at which the two states meet, with the carrier at its band's edge. Tunnelling or a crossing off the line can make a real activation energy far lower, and a repulsive centre's field adds to it. Marcus's is (released − λ)²/4λ, for the mean relaxation energy λ, where the two are within twofold. A capture is inverted if it releases more than the final charge's relaxation energy. Light's energies are vertical ones, between the level and that band's edge. They're given where they lie in the gap and both charges keep the carrier on the defect, and don't show that it glows. A width is at half height, for a Gaussian. It takes one vibration along the line for all those in the cell, and so is narrower than they would give wherever soft and stiff ones both take part. A cross-section is for direct capture by many phonons alone, into one final structure, and is the coefficient over √(3kT/m), with the density-of-states mass. It leaves out capture through excited or hydrogen-like states, other vibrations, Auger capture and light, so a real one can be far larger. The carrier is taken to be in its band, though many oxides trap holes by themselves. A host's atom between the sites, with an empty site beside it, has sometimes just swung aside by about 1 Å, with its bonds whole. A small v is a vacancy.", "notes_with_values_in_HSE06_unless_they_name_another_method": ["Some of these results are doubtful; see the notes after them."], "band_gap_eV": {"HSE06": 7.82, "DD-r²SCAN": 10.58, "HISS": 8.97, "r²SCAN": 6.61}, "level_above_valence_band_eV": {"HSE06": 0.29, "DD-r²SCAN": 1.98, "HISS": 0.86, "r²SCAN": -0.12}, "distance_between_the_minima_u½Å": {"HSE06": 1.98, "DD-r²SCAN": 1.98, "HISS": 1.98, "r²SCAN": 1.11}, "longest_move_of_an_atom_Å": {"HSE06": 0.15, "DD-r²SCAN": 0.16, "HISS": 0.15, "r²SCAN": 0.09}, "part_of_each_relaxation_energy_from_ions_beyond_the_cell_eV": 0.33, "states": [{"charge": 1, "net_spin_μB": 1, "structure_in_HSE06": "One Li lies between the sites, with 4 O at 1.93 to 2.00 Å, 1 Al at 2.58 Å and 1 Si at 2.59 Å. One Al lies on a 4-fold site of Si, with 4 O at 1.67 to 1.82 Å and 1 Li at 2.58 Å. Those two atoms are 2.58 Å apart.", "relaxation_is_a_rough_one_from_an_extended_curve_in": "HSE06, HISS and r²SCAN", "relaxation_energy_eV": {"HSE06": 1.01, "DD-r²SCAN": 1.53, "HISS": 1.4, "r²SCAN": 0.45}, "phonon_energy_meV": {"HSE06": 38, "DD-r²SCAN": 49, "HISS": 47, "r²SCAN": 27}, "Huang_Rhys_factor": {"HSE06": 21.0, "DD-r²SCAN": 27.0, "HISS": 25.0, "r²SCAN": 6.9}}, {"charge": 0, "net_spin_μB": 0, "structure_in_HSE06": "One Li lies between the sites, with 4 O at 1.90 to 2.00 Å, 1 Al at 2.58 Å and 1 Si at 2.61 Å. One Al lies on a 4-fold site of Si, with 4 O at 1.70 to 1.77 Å and 1 Li at 2.58 Å. Those two atoms are 2.58 Å apart.", "relaxation_energy_eV": {"HSE06": 1.39, "DD-r²SCAN": 1.77, "HISS": 1.72, "r²SCAN": 0.51}, "phonon_energy_meV": {"HSE06": 50, "DD-r²SCAN": 60, "HISS": 59, "r²SCAN": 35}, "Huang_Rhys_factor": {"HSE06": 24.0, "DD-r²SCAN": 27.0, "HISS": 26.0, "r²SCAN": 7.8}}], "electron_capture": {"reaction": "Al_Si–Li_i(+1) + e⁻ → Al_Si–Li_i(0)", "centre": "attractive", "energy_released_eV": {"HSE06": 7.53, "DD-r²SCAN": 8.6, "HISS": 8.12, "r²SCAN": 6.73}, "barrier_rests_on_an_extended_curve_in": "r²SCAN", "barrier_on_the_curves_eV": {"HSE06": "over 2.5", "DD-r²SCAN": "over 2.5", "HISS": "over 2.5", "r²SCAN": "over 2.5"}, "Marcus's_barrier_eV": {"HSE06": "over 2.5", "DD-r²SCAN": "over 2.5", "HISS": "over 2.5", "r²SCAN": "over 2.5"}, "emitted_light_eV": {"HSE06": 6.14, "DD-r²SCAN": 6.82, "HISS": 6.4, "r²SCAN": 6.22}, "its_width_at_0_K_eV": {"HSE06": 0.74, "DD-r²SCAN": 0.81, "HISS": 0.8, "r²SCAN": 0.52}, "absorbed_light_that_frees_the_carrier_eV": {"DD-r²SCAN": 10.12}, "doubts_on_the_cross_section": "In HSE06 the capture releases over three times its relaxation energy, where one vibration gives far too little, and other routes usually take over. An attractive centre often captures much faster through its hydrogen-like states.", "direct_multiphonon_cross_section_at_300_K_cm²": {"HSE06": "under 1e-24", "DD-r²SCAN": "under 1e-24", "HISS": "under 1e-24", "r²SCAN": "under 1e-24"}, "in_HSE06": {"coupling_eV_per_u½Å": 0.02, "coupling_taken_at": "Al_Si–Li_i(+1)", "Sommerfeld_factor_at_300_K": 25.0}}, "hole_capture": {"reaction": "Al_Si–Li_i(0) + h⁺ → Al_Si–Li_i(+1)", "centre": "neutral", "energy_released_eV": {"HSE06": 0.29, "DD-r²SCAN": 1.98, "HISS": 0.86, "r²SCAN": -0.12}, "barrier_rests_on_an_extended_curve_in": "HSE06, DD-r²SCAN and HISS", "barrier_on_the_curves_eV": {"DD-r²SCAN": 0.05, "HISS": 0.06}, "Marcus's_barrier_eV": {"HSE06": 0.17, "DD-r²SCAN": 0.02, "HISS": 0.08, "r²SCAN": 0.19}, "emitted_light_eV": {"DD-r²SCAN": 0.46}, "absorbed_light_that_frees_the_carrier_eV": {"HSE06": 1.68, "DD-r²SCAN": 3.76, "HISS": 2.58, "r²SCAN": 0.39}, "direct_multiphonon_cross_section_at_300_K_cm²": {"HSE06": 5.3e-17, "DD-r²SCAN": 1.8e-15, "HISS": 7.2e-16, "r²SCAN": 1.2e-18}, "its_range_among_the_hybrids_in_decades": 1.5, "in_HSE06": {"coupling_eV_per_u½Å": 0.017, "coupling_taken_at": "Al_Si–Li_i(+1)", "Sommerfeld_factor_at_300_K": 1.0, "coefficient_at_300_K_cm³_per_s": 3e-10, "cross_section_cm²": {"150 K": 2.8e-17, "450 K": 9.4e-17}, "its_activation_energy_near_300_K_eV": 0.04}}, "agreement_between_methods": {"the_level_lies": {"in the gap's lower half": "HSE06, DD-r²SCAN and HISS", "outside the gap": "r²SCAN"}, "the_lower_barrier_on_the_curves_is": {"the hole's": "HSE06, DD-r²SCAN, HISS and r²SCAN"}, "the_electron's_capture_is": {"inverted": "HSE06, DD-r²SCAN, HISS and r²SCAN"}, "the_hole's_capture_is": {"not inverted": "HSE06, HISS and r²SCAN", "inverted": "DD-r²SCAN"}, "range_of_λ_among_the_hybrids_as_percent_of_its_mean": 30}, "atoms_in_HSE06": {"orbital_that_takes_the_carrier": "By Löwdin's projections at x = 0.5 and one k-point, which can make like atoms differ, it has 54% on O4 (mostly p), 11% on O8 (mostly p), 9% on O3 (mostly p) and 6% on O9 (mostly p), and 7% on the half of the atoms that is furthest from the defect.", "bonds_and_near_distances_that_change_most_Å_from_+1_to_0": ["O4–Al1 1.825 → 1.701", "O4–Si1 1.687 → 1.578", "O3–Li1 1.964 → 1.898", "O2–Al1 1.729 → 1.769", "O5–Li1 1.959 → 1.998", "O8–Si2 1.637 → 1.599"], "columns": "atom | place at x = 0, in Å from the defect's middle | move to x = 1, in Å | moments at x = 0 and 1, in μB | Bader charges likewise", "nearest_atoms": ["Li1 | 1.29 0.09 0.04 | -0.03 -0.04 -0.07 | 0.00 0.00 | 0.90 0.90", "Al1 | -1.29 -0.09 -0.04 | -0.04 0.13 0.01 | 0.02 0.00 | 2.59 2.59", "O1 | -2.31 -1.21 -0.74 | 0.04 0.01 0.03 | 0.01 0.00 | -1.67 -1.68", "O2 | -0.14 -0.64 1.12 | 0.01 0.04 -0.03 | 0.00 0.00 | -1.69 -1.69", "O3 | -0.18 0.78 -1.06 | 0.06 -0.09 -0.10 | 0.06 0.00 | -1.65 -1.69", "O4 | -2.27 1.26 0.70 | 0.02 0.03 -0.05 | 0.72 0.00 | -1.04 -1.68", "O5 | 2.84 1.13 0.62 | -0.02 -0.02 0.00 | 0.00 0.00 | -1.69 -1.69", "O6 | 2.80 -1.00 -0.68 | 0.02 -0.02 0.00 | 0.00 0.00 | -1.69 -1.69", "Si1 | -2.17 2.47 1.87 | -0.03 -0.09 -0.07 | 0.02 0.00 | 3.34 3.34", "O7 | -3.16 -1.86 -3.13 | 0.01 0.02 0.03 | 0.00 0.00 | -1.68 -1.68", "O8 | -3.15 1.87 2.97 | 0.02 0.06 0.07 | 0.09 0.00 | -1.61 -1.68", "O9 | -2.64 3.77 1.09 | -0.07 0.03 0.10 | 0.04 0.00 | -1.64 -1.68", "Si2 | -4.64 2.06 3.62 | 0.03 0.03 0.00 | 0.00 0.00 | 3.35 3.35"]}, "curves_in_HSE06": {"columns": "x | Q in u½Å | the cell's energy in eV above its own minimum, of Al_Si–Li_i(+1) | of Al_Si–Li_i(0). Brackets mark a point that the curve leaves out, as one charge's electrons are changing their state there or before it, and a dash one that wasn't obtained.", "points": ["-1.91 | -3.78 | 2.596 | 7.482", "-1.40 | -2.76 | 1.396 | 5.306", "-0.92 | -1.81 | 0.602 | 3.549", "-0.47 | -0.93 | 0.157 | 2.184", "0.00 | 0.00 | 0.000 | 1.061", "0.25 | 0.49 | 0.041 | 0.613", "0.50 | 0.99 | 0.149 | 0.280", "0.75 | 1.48 | (0.284) | 0.072", "1.00 | 1.98 | (0.402) | 0.000", "1.35 | 2.67 | (0.628) | 0.151", "1.69 | 3.35 | (1.091) | 0.614", "2.03 | 4.02 | – | 1.414", "2.38 | 4.71 | – | 2.614"]}, "host_crystal": {"primitive_cell_Å": ["4.9192 0.0000 0.0000", "-2.4596 4.2602 0.0000", "0.0000 0.0000 5.4160"], "supercell_matrix": [[-2, 1, 0], [-2, -3, 0], [2, 1, 2]], "nearest_image_Å": 13, "means_over_directions_in_r²SCAN": {"optical_permittivity": 2.4, "static_permittivity": 4.5, "mean_longitudinal_optical_phonon_meV": 124}, "masses_of_one_band_and_valley_in_HSE06": {"electron": {"density_of_states": 0.49, "harmonic_mean": 0.49}, "hole": {"density_of_states": 4.2, "harmonic_mean": 3.0}}}, "notes_on_the_results": {"notes_with_values_in_HSE06_unless_they_name_another_method": ["In r²SCAN the level lies outside the gap, so one of the two charges would give up its carrier to a band.", "A level that involves a strongly relaxed state can depend on the cell. "]}, "run_times": ["HSE06 relaxation and search for lower electronic states in our DFT code, 3 runs (145 atoms): 18 to 37 s each on one H100.", "HSE06 in our DFT code: both charges' relaxations, the points of both curves, and the searches for lower electronic states (145 atoms): 139 s on one H100.", "HSE06 relaxation of the perfect supercell, and band edges in the primitive cell, in our DFT code (144 atoms): 15 s on one H200.", "HSE06 electron–phonon couplings with the band edges in our DFT code (145 atoms): 115 s on one H100.", "DD-r²SCAN in our DFT code: both charges' relaxations, the points of both curves, and the searches for lower electronic states (145 atoms): 235 s on one H100.", "DD-r²SCAN relaxation of the perfect supercell, and band edges in the primitive cell, in our DFT code (144 atoms): 14 s on one H200.", "HISS in our DFT code: both charges' relaxations, the points of both curves, and the searches for lower electronic states (145 atoms): 280 s on one H100.", "HISS relaxation of the perfect supercell, and band edges in the primitive cell, in our DFT code (144 atoms): 24 s on one H200.", "r²SCAN in our DFT code: both charges' relaxations, the points of both curves, and the searches for lower electronic states (145 atoms): 530 s on 32 vCPUs (Intel Xeon 6975P-C).", "r²SCAN relaxation of the perfect supercell, and band edges in the primitive cell, in our DFT code (144 atoms): 10 s on 32 vCPUs (AMD EPYC)."]}